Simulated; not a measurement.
{"formula": "RbYGeSe3", "space_group": "P2_1/m", "property": "vacancy", "of": {"defect": "Y vacancy", "ends_as": "Ge on Y's site beside a vacancy of Ge", "charge": 0}, "method": {"name": "r²SCAN+rVV10 supercell, relaxed in a fixed cell", "program": "dft", "known_error": "In 25 pure metals the vacancy's energy was 0.3 eV from the measured one on average and up to 1.1 eV off, and five vacancies other than O's in compounds with a gap were 0.2 to 1.1 eV too low; no alloy or metallic compound was checked, and of magnetic compounds only two oxides, whose O vacancies were 0.3 and 0.9 eV too high."}, "notes": ["It is in a supercell of 72 atoms that repeats every 11.5 Å.", "In the compound the chemical potential of Y is at most its element's, and wherever it is lower, the vacancy costs less by as much.", "Only the neutral defect was calculated, though in a crystal with a gap a charged one may cost less.", "The remaining notes are on the crystal's structure and ground state.", "The gap in r²SCAN+rVV10 is typically 20 to 30% too narrow, by our tests."], "structure": {"cell": {"a": 8.725, "b": 4.021, "c": 11.098, "beta": 110.06}, "sites": [["Rb", "2e", 0.2345, 0.25, 0.2809], ["Y", "2e", 0.6355, 0.25, 0.1567], ["Ge", "2e", 0.1262, 0.25, 0.5572], ["Se", "2e", 0.1126, 0.25, 0.7738], ["Se", "2e", 0.6062, 0.25, 0.8956], ["Se", "2e", 0.6709, 0.25, 0.4251]], "relaxed_in": "r²SCAN+rVV10", "starting_structure": "a calculated one from the Alexandria database"}, "values": {"formation_energy_with_its_atom_put_in_its_element_eV": 7.04, "the_same_with_no_atom_moved_eV": 8.94, "element_as": "hcp Y (space group P6_3/mmc, ferromagnetic in r²SCAN+rVV10, unlike the real metal; the moments lower that metal by about 40 meV per Y atom)", "change_of_net_moment_muB": null}, "ground_state": {"method": "r²SCAN+rVV10", "program": "dft", "energy_above_hull_meV_per_atom": 27, "magnetic_order": "none"}, "notes_on_the_results": {"notes": ["Relaxing moves the nearest atoms: 6 Se by between 0.41 Å inwards and 0.18 Å outwards. One Ge atom moves into the empty site and leaves its own, so the defect is an antisite beside a vacancy of Ge. The distances that shorten by 0.4 Å or more, to under 3.6 Å, are 1 Ge–Se from 4.57 to 2.45 Å, 2 Ge–Se from 6.07 to 2.61 Å, 1 Ge–Se from 4.71 to 3.40 Å and 1 Se–Se from 4.08 to 3.56 Å.", "It has no moment in this cell, where both spins share an odd number of electrons equally, though a lone vacancy would have at least one unpaired. The crystal's gap in r²SCAN+rVV10 is 1.20 eV, and the vacancy leaves 2.0 empty states in it, about 0.8 eV above the valence band, and 1.0 empty states about 0.2 eV above the valence band.", "A learned potential (PET-OMat) gave DFT its first guess. It also pushed the atoms around this vacancy to look for other minima, and the lowest that it reached in that way led DFT to a higher form. Eight further starting structures for DFT had a new bond between two of the vacancy's anions, or one anion moved into the empty site. Those gave no clearly lower form. The potential also relaxed nearby atoms of other elements into the empty site. Only its lowest result was a further starting structure for DFT, with one Ge moved in from 3.7 Å away. That led to the lowest form. No run began with a new bond between the anions around the site that the Ge left, which might lower the form with the moved Ge. A form with the site still empty could persist behind a barrier, which wasn't calculated. Such a search can miss a still lower form. Also relaxed: the same site from a starting structure with bonded anions, 1.00 eV higher (its largest move is Se's 0.92 Å and its shortest new contact is Se–Se at 2.39 Å); the same site from a pushed guess, 1.14 eV higher (its largest move is Se's 1.77 Å and its shortest new contact is Se–Se at 2.39 Å); the same site from a starting structure with an anion in the empty site, 1.18 eV higher (its largest move is Se's 2.52 Å, its shortest new contact is Se–Se at 2.44 Å and its highest filled level lies about 0.7 eV above the valence band); the same site from its first guess, 1.29 eV higher; the same site from a starting structure with bonded anions, 1.60 eV higher; the same site from a starting structure with bonded anions, 1.75 eV higher; the same site from a starting structure with bonded anions, 2.05 eV higher. Part of that comparison is only on the relaxation's coarser k-points."]}, "run_times": {"this_property": ["The learned potential PET-OMat, relaxations of a supercell with a vacancy (71 atoms, 1 defect position): 45 s on 16 vCPUs (Intel Xeon).", "r²SCAN+rVV10 relaxation in a fixed cell, 16 runs (71 atoms, 4 k-points): from 44 s (7 steps) to 4.5 min (17 steps) on 16 vCPUs, summing to 29 min.", "r²SCAN+rVV10 single point, 24 runs (71 atoms): from 24 s (4 k-points) to 1.8 min (4 k-points, spin-polarised) on 16 vCPUs, summing to 21 min.", "r²SCAN+rVV10 single point, 2 runs (12 atoms): 10 s (24 k-points) and 17 s (72 k-points) on 4 vCPUs (Intel Xeon).", "r²SCAN+rVV10 relaxation in a fixed cell, 2 runs (4 k-points): 1.9 min (71 atoms, 8 steps) and 2.7 min (72 atoms, 6 steps) on 16 vCPUs (Intel Xeon).", "r²SCAN+rVV10 single point, 4 runs (71 atoms, 4 k-points, spin-polarised): 4.0 to 9.8 min each on 4 vCPUs (Intel Xeon), summing to 27 min.", "r²SCAN+rVV10 single point (71 atoms, 12 k-points): 3.7 min on 16 vCPUs (Intel Xeon).", "Together these used 18 vCPU-hours.", "Its runs, timed or not, include those on the perfect crystal, but not any shared ones behind its element's energy.", "Besides those, the learned potential PET-OMat, relaxations with an atom of another element moved into the empty site: 19 min on 16 vCPUs (AMD EPYC), for 64 vacancies at once."]}}